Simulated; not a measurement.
{"formula": "DyOF", "space_group": "R-3m", "property": "point defect", "of": {"defect": "F vacancy"}, "method": {"name": "DD-RSH-CAM supercell at one k-point, with the atoms held where r²SCAN left them after a search in PBEsol, and corrected for its size", "program": "VASP 6.6.1, with our DFT code for the band gap and the permittivities, and pydefect 0.10.1 for the correction", "known_error": "Seven anion vacancies' levels were 0.2 eV from measured ones on average."}, "notes": ["Charges from +1 to −3 were calculated, in a supercell of 66 atoms whose images lie 10.0 Å apart. There, at one mean-value k-point, away from Γ, VASP relaxed ten defect structures with PBEsol, and then, with r²SCAN, the best at each charge that the defect held. A relaxation stops, often at its first step in the second functional, once it is predicted to gain under 4 meV more in the first or 8 meV in the second, and that gain is counted. One that runs out of steps may have up to 50 meV left. The size correction (after Kumagai and Oba) uses a static permittivity of 11.8 to 12.5 by axis.", "VASP then ran DD-RSH-CAM on five of the defect's structures and on the perfect cell, with the atoms held. Those are the states that were stable in r²SCAN or might become so, and the hybrid hasn't tested any other charge. The valence-band top is the perfect cell's highest level, moved by r²SCAN's step from its k-point to the true top, and the gap of 8.5 eV is DD-RSH-CAM's by our DFT code. The 4f electrons of Dy are held in the core, so any band edge, level or trapping that they would bring is left out. DD-RSH-CAM's share of exact exchange falls from 100% at short range to 31% at long range, which is the inverse of the crystal's electronic permittivity, and is half way between at 0.3 Å.", "In our tests on nine oxides of Zn, Cd or main-group metals, DD-RSH-CAM's gap was always wider than the measured one, by 0.7 eV on average. So this gap may be too wide, and levels may lie nearer one edge or both than is given.", "The remaining notes are on the crystal's structure and ground state.", "Dy is calculated as trivalent, with its 4f electrons held in the core, so their moment and levels are left out. Its PAW file is pslibrary's, regenerated with an added f projector that was set by agreement with VASP.", "The gap in r²SCAN is usually too narrow, but the 4f levels that are left out, above all Pr's and Tb's, can really lie inside a wide gap, and make the real one narrower still."], "caution": "Some of these results are doubtful; see the notes after them.", "structure": {"cell": {"a": 3.789, "c": 18.845}, "sites": [["Dy", "6c", 0, 0, 0.2417], ["O", "6c", 0, 0, 0.1213], ["F", "6c", 0, 0, 0.3696]], "relaxed_in": "r²SCAN", "starting_structure": "a calculated one from the Materials Project"}, "values": {"host_band_gap_eV": 8.49, "stable_charges": [1, 0, -1], "further_charges_may_be_stable": true, "transition_levels": [{"charges": "+1/0", "above_valence_band_eV": 6.45, "below_conduction_band_eV": 2.04}, {"charges": "0/-1", "above_valence_band_eV": 6.93, "below_conduction_band_eV": 1.56}]}, "ground_state": {"method": "r²SCAN", "program": "our DFT code", "energy_above_hull_meV_per_atom": 0, "magnetic_order_without_4f_moments": "none"}, "notes_on_the_results": {"notes": ["The study in r²SCAN has these doubts. A charge more negative than −1 would be unusual for this defect, and isn't counted. With the Fermi level at the valence-band top, O on F's site and a distant vacancy of O together cost 1.5 eV less, so there this vacancy may turn into such a pair. Whether a charge more negative than −1 is stable isn't known, since that turns on an energy that this method can't give. The hybrid ran only on its structures, so a level beside a charge of −2 isn't settled here either.", "As the Fermi level rises through the gap, the defect's charge seems to go from +1 to 0, then −1, then −2, then −3. (+1/0) lies 6.45 eV above the valence-band top and 2.04 eV below the conduction-band bottom. (0/−1) lies 6.93 eV above the valence-band top and 1.56 eV below the conduction-band bottom. (−1/−2) isn't settled, and came out 7.51 eV above the valence-band top and 0.98 eV below the conduction-band bottom. (−2/−3) isn't settled, and came out 7.67 eV above the valence-band top and 0.82 eV below the conduction-band bottom.", "Counting from the valence-band top, the study from r²SCAN's energies, in HSE06's gap of 6.7 eV, has (+1/0) at 5.10 eV; (0/−1) at 5.66 eV; (−1/−2) at 6.27 eV; (−2/−3) at 6.43 eV. That puts (+1/0) 1.56 eV, (0/−1) 1.00 eV, (−1/−2) 0.40 eV and (−2/−3) 0.23 eV below HSE06's conduction-band bottom. Not all of that study's levels are settled.", "At a charge of +1, its 4 nearest Dy (at first 2.42 Å away) move about 0.1 Å outwards, its 3 nearest F (at first 2.58 Å away) move about 0.3 Å inwards, and its 3 nearest O (at first 2.71 Å away) move about 0.1 Å inwards. At a charge of 0, with one unpaired electron and 75% of the atoms' spin on four Dy, its 4 nearest Dy (at first 2.42 Å away) move by under 0.05 Å on average, its 3 nearest F (at first 2.58 Å away) move about 0.05 Å inwards, and its 3 nearest O (at first 2.71 Å away) move by under 0.05 Å on average. At a charge of −1, its 4 nearest Dy (at first 2.42 Å away) move about 0.1 Å inwards, its 3 nearest F (at first 2.58 Å away) move about 0.05 Å outwards, and its 3 nearest O (at first 2.71 Å away) move about 0.05 Å outwards. At a charge of −2, with one unpaired electron and 69% of the atoms' spin on six Dy, its 4 nearest Dy (at first 2.42 Å away) move about 0.15 Å inwards, its 3 nearest F (at first 2.58 Å away) move about 0.05 Å outwards, and its 3 nearest O (at first 2.71 Å away) move about 0.1 Å outwards. At a charge of −3, its 4 nearest Dy (at first 2.42 Å away) move about 0.2 Å inwards, its 3 nearest F (at first 2.58 Å away) move about 0.05 Å outwards, and its 3 nearest O (at first 2.71 Å away) move about 0.1 Å outwards.", "At a charge of −2 or −3 the defect has more electrons than its kind usually holds. The extra electrons may be trapped on the host's atoms beside it, and no run shows whether they would be lower if trapped far away."]}, "run_times": {"this_property": ["Our DFT code, r²SCAN DFPT permittivity and Born charges with their ground state (6 atoms, 108 k-points): 25 s on 4 vCPUs (AMD EPYC).", "Our DFT code, RPA@r²SCAN dielectric matrix at one q-point with its ground state (6 atoms, 4 k-points, 701 empty bands, 150 eV screening cutoff): 6 s on 4 vCPUs (AMD EPYC).", "Our DFT code, DD-RSH-CAM single point (6 atoms, 64 k-points): 9 s on 16 vCPUs (AMD EPYC).", "Our DFT code, DD-RSH-CAM's screened stand-in single point with band energies (6 atoms, 64 k-points, bands at 2 k-points): 16 s on 16 vCPUs (AMD EPYC).", "Our DFT code, r²SCAN single point (6 atoms, 108 k-points): 5 s on 4 vCPUs (Intel Xeon).", "Our DFT code, HSE06 single point with band energies (6 atoms, 64 k-points, bands at 2 k-points): 18 s on 16 vCPUs (AMD EPYC).", "Our DFT code, r²SCAN single point with band energies (6 atoms, 256 k-points, bands at 4 k-points): 9 s on 4 vCPUs (AMD EPYC).", "Our DFT code, r²SCAN DFPT Γ-point phonons, permittivity and Born charges with their ground state (6 atoms, 108 k-points): 36 s on 4 vCPUs (AMD EPYC 9R45).", "pydefect, finite-size charge corrections, 15 runs: 2 to 3 s each on 4 vCPUs (AMD EPYC), summing to 32 s.", "Its runs, timed or not, include those on the perfect crystal, and the semilocal search for the defect's structures."]}}